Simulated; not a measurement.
{"formula": "MoF4", "space_group": "Fmmm", "property": "magnetic ordering temperature, exchange couplings and magnons", "method": {"name": "r²SCAN+U+rVV10 (U = 2.7 eV on Mo) fit to collinear orders' energies, with a classical Monte Carlo", "program": "The DFT code and UppASD 6.0.2", "known_error": "On oxides and fluorides with a U it was mostly too low, and came within a quarter of the measured ordering temperature for 7 of 9 in our first test but only 1 of 11 in a second, where it gave 0.1 to 2 times the measured one, and it was far too high for a ferromagnetic iodide."}, "notes": ["The couplings are from the energies of collinear orders, with the relaxed crystal held. 16 runs were made, in cells of up to 20 atoms. The k-meshes have 32 to 72 points.", "The Curie–Weiss temperature is much rougher than an ordering temperature, and can have the wrong sign where couplings compete.", "A coupling's neighbours are the number of such pairs that an atom of its first site has, on average.", "With the same couplings, quantum spins S would have mean-field and Curie–Weiss temperatures (S + 1)/S times as large as these classical ones.", "With a U the couplings and magnons may still be too strong. Classical spins order too low, which can hide that in the temperature.", "The remaining notes are on the crystal's structure and ground state.", "r²SCAN+U+rVV10 can choose the wrong magnetic order, or give one to a crystal that really has none.", "With a U, an order of the d orbitals can distort a crystal far more than it really does."], "caution": "Some of these results are doubtful; see the notes after them.", "values": {"neel_temperature_K": 62, "mean_field_temperature_K": 161, "curie_weiss_temperature_K": -209, "model_keeps_the_order": true, "magnon_bandwidth_meV": 42, "fastest_magnon_speed_km_per_s": 18, "mean_spins_with_what_they_induce_μB": {"Mo": 2.0}, "chief_couplings": [{"pair": "Mo–Mo", "distance_Å": 4.03, "neighbours": 4, "spins": "opposed", "J_meV": -12.0}, {"pair": "Mo–Mo", "distance_Å": 5.61, "neighbours": 2, "spins": "parallel", "J_meV": -1.4}, {"pair": "Mo–Mo", "distance_Å": 5.78, "neighbours": 2, "spins": "parallel", "J_meV": -1.7}]}, "structure": {"cell": {"a": 5.615, "b": 5.776, "c": 7.725}, "sites": [["Mo", "4a", 0, 0, 0], ["F", "8e", 0.25, 0.25, 0], ["F", "8i", 0, 0, 0.2434]], "relaxed_in": "r²SCAN+U+rVV10 (U = 2.7 eV on Mo)", "starting_structure": "a calculated one from the Open Quantum Materials Database"}, "ground_state": {"method": "r²SCAN+U+rVV10", "program": "dft", "energy_above_hull_meV_per_atom": 42, "magnetic_order": "antiferromagnetic"}, "notes_on_the_results": {"notes": ["They are fitted to E = −Σ J e·e over pairs of unit vectors, so a positive J favours parallel spins. There are 7 couplings, out to 8.1 Å, which take in those of longer bonds. Of the couplings, 4 are too small to tell from none, and taken as none. The fit has no separate term for 2 bonds within that reach, the shortest at 7.49 Å, so their couplings are either missing or taken in by others. The fit misses the energies by 1.3 meV per spin, where those energies span 49 meV per spin. So large a misfit could hide weak couplings that matter, so the results are rough.", "All of one atom's couplings add up to: Mo +41.6 meV. In such a sum each counts as positive where it favours this order. In the model, parallel spins lie 48 meV per spin above this order, with the structure held.", "In the model this order is stable against every small turn, so no spiral, canting or other order lies lower.", "In one direction its order has next to no stiffness, since its layers or chains are hardly coupled or since couplings cancel, and a lone layer or chain of such spins never quite orders. So the Monte Carlo's figure is only an estimate: the temperature at which the order spreads across the finite sample that was simulated, or across one of its layers. Whether and where the real crystal orders would depend on its anisotropy and on quantum fluctuations, which are left out.", "The magnons are from linear spin-wave theory without anisotropy. The long waves' speed in the slowest direction couldn't be settled.", "The remaining notes are on the crystal's structure and ground state.", "The crystal's relaxation began in space group I4/mmm with 5 atoms in the primitive cell, and didn't keep that symmetry.", "Another structure of this formula, one built by analogy with a form of CrF₄, in space group C2/c, lies 28 meV per atom below the crystal.", "The gap in r²SCAN+U+rVV10 may be too narrow, but a U on Mo or W can also open a gap in a crystal that is really a metal."]}, "run_times": {"this_property": ["r²SCAN+U+rVV10 single point, 13 runs (spin-polarised): from 8 s (10 atoms, 72 k-points) to 24 s (20 atoms, 32 k-points) on 4 vCPUs (Intel Xeon), summing to 3.8 min.", "r²SCAN+U+rVV10 single point, 3 runs (20 atoms, 36 k-points, spin-polarised): 8 to 16 s each on 16 vCPUs (Intel Xeon), summing to 36 s.", "UppASD, classical Heisenberg Monte Carlo temperature scan with the model's ground state and spin waves (2 spins and 8 couplings per cell, supercells of some thousands of spins): 23 s on 16 vCPUs (Intel Xeon).", "Together these used 31 vCPU-minutes."]}}